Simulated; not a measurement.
{"material": "amorphous SiO₂/largely crystalline HfO₂ with an oxide layer of 50% Be and 50% Nb", "family": "dipole layers between amorphous silica and largely crystalline hafnia", "design": {"dopant": "Nb", "codopant": "Be", "share": 50}, "added_cations_1e14_per_cm2": {"Be": 3.63, "Nb": 3.63}, "method": "Learned potentials made this structure. NEP89 quenched the two films, and PET-MAD relaxed them, and then, with every mass set to 25 u, melted the middle of the stack at 5000 K, held it at 3200 K for 4.5 ps, cooled it to 1400 K in 9 ps and then to 100 K, and relaxed it. r²SCAN at 500 eV (PAW, Γ point, dipole correction) then relaxed it for up to 12 steps, towards 0.12 eV/Å. Atoms tagged 0 stayed where the potentials put them, and those tagged 2 moved as one body. The undoped stacks' and crystalline oxides' values were calculated beforehand in the DFT code, with the same PAW files. A threshold shift is the vacuum step of a blank, which is the same stack with a layer of HfO₂, less this stack's.", "check_against_measurements": "This method missed its check: for six elements, differences between mean shifts were 0.32 V off, where 0.25 was allowed and predicting no change gives 0.44. That supports a large change's direction, and not its size. The other quantities are unchecked. No measured shift was compared for Be. No measured shift was compared for Nb.", "limits": "There is no silicon channel, gate metal or fixed charge, and the layer was put at the interface by hand. The potentials have no explicit long-range electrostatics. PET-MAD's energies favour large dipoles more than r²SCAN's do, so it probably exaggerates differences between layers. The slab's free faces can set its gap. The melt's height is fixed by an assumed volume for each oxide, which the added thickness mostly repeats.", "note": "This is one small glass. Its step scatters from glass to glass by 0.6 to 1.2 V, depending on the layer, so only the mean of many is a prediction. A state's shares are as the DFT code divides it among the atoms, and another division would give other shares.", "zero_of_the_shifts": "The blank only adds HfO₂ to HfO₂, which should shift nothing, yet its vacuum step lies 0.26 ± 0.05 V from that of the stack with no layer, for an unknown cause. So the zero of these shifts is unsure by about that much, and those from the blank were mostly more negative than the measured ones. This layer's mean shift is negative from the blank and positive from the stack with no layer, so the calculation doesn't show which way it moves a threshold.", "threshold_shift_of_all_cells_V": {"mean": -0.103, "standard_error": 0.074, "cells": 126, "mean_from_the_stack_with_no_layer": 0.166}, "r2SCAN": {"vacuum_step_hafnia_less_silica_eV": -2.169, "slab_gap_eV": 3.664, "highest_filled_state_shares": {"Si": 0.02, "O": 0.94, "Hf": 0.02, "Be": 0.01, "Nb": 0.01}, "lowest_empty_state_shares": {"Si": 0.0, "O": 0.31, "Hf": 0.04, "Be": 0.0, "Nb": 0.63}, "threshold_shift_V": 0.777, "largest_force_left_eV_per_angstrom": 0.186, "dopants": {"Be": {"effective_coordination_number": 3.38, "oxygen_bond_angstrom": 1.596, "share_of_its_oxygens_on_Si": 0.14, "share_of_its_oxygens_on_Hf": 0.71}, "Nb": {"effective_coordination_number": 4.43, "oxygen_bond_angstrom": 1.893, "share_of_its_oxygens_on_Si": 0.38, "share_of_its_oxygens_on_Hf": 0.38}}, "Si_O_Si_bridges": 44, "oxygens_on_one_Si": 8, "O_O_bonds": 0}, "structure_from_the_learned_potentials": {"cell_angstrom": [10.5, 10.5, 29.0], "elements": "Si O O O O O O O O O Si Si O Si O O O O O Si O O Si Si Si O O Si O O O O O Si Si Si Si O O O Si O Si O O Si O Si O O O O O O O Si Si O O Si O Si Si O O Si O O O O O Si Hf Hf O Hf Hf O O O Hf O Hf O O O O O O O O O O O Hf Hf O O O O O O O O O O O Hf O O O Hf O Hf Hf O Hf O O Hf O Hf Hf O O Hf O O Hf O O Hf Hf O Hf O O O Hf O Hf O O Hf Be O O Nb O O O O Nb Nb O Be O O O O O Be O O Nb Be", "tags": "0100100000001111101000011001101000111101010101101010101100100110000111101112121222122222222111221122211212211212121112121222111221112121111212211111111111111111111111", "positions_angstrom": [[1.001, 0.464, 6.406], [0.53, 9.157, 10.357], [0.733, 9.462, 5.78], [10.414, 1.648, 6.065], [2.757, 8.61, 11.568], [9.079, 9.995, 8.744], [3.467, 5.588, 7.619], [7.79, 6.24, 5.418], [2.524, 7.428, 5.793], [0.857, 7.606, 7.731], [3.625, 1.691, 6.87], [9.263, 5.832, 6.001], [1.363, 1.818, 15.447], [4.025, 9.536, 11.882], [7.135, 1.374, 12.823], [7.042, 6.623, 11.802], [10.462, 6.171, 9.898], [1.061, 4.887, 7.968], [0.532, 8.911, 13.064], [0.24, 6.236, 8.361], [2.949, 3.075, 7.357], [9.174, 3.035, 8.098], [0.988, 7.881, 6.129], [7.803, 5.258, 11.432], [3.746, 3.084, 10.651], [4.939, 6.402, 5.47], [7.831, 2.153, 6.04], [1.011, 2.258, 11.313], [1.079, 6.723, 11.927], [4.55, 7.909, 7.55], [4.967, 2.249, 9.993], [6.599, 3.22, 8.098], [0.977, 0.293, 8.012], [2.572, 4.368, 8.231], [7.822, 2.546, 11.957], [0.076, 10.419, 9.368], [0.224, 5.478, 11.328], [7.401, 9.004, 10.599], [10.41, 6.859, 5.409], [5.313, 8.585, 12.23], [3.802, 6.824, 6.585], [7.946, 2.319, 10.341], [9.294, 2.764, 6.474], [7.898, 4.842, 9.836], [5.089, 1.95, 6.202], [6.323, 7.904, 11.152], [3.11, 4.241, 9.719], [7.906, 3.385, 9.075], [2.544, 2.02, 10.843], [3.947, 0.714, 8.103], [3.543, 0.011, 13.109], [9.305, 6.053, 7.625], [0.129, 1.27, 10.335], [6.349, 5.993, 7.58], [0.766, 3.921, 11.234], [3.941, 4.341, 13.483], [7.565, 9.588, 9.074], [6.233, 4.165, 5.643], [2.304, 7.647, 15.228], [6.339, 5.727, 5.974], [6.504, 0.295, 8.848], [4.999, 0.743, 9.348], [1.175, 8.355, 11.662], [2.498, 0.951, 5.958], [7.126, 8.416, 8.055], [6.422, 2.822, 6.511], [9.533, 4.225, 5.749], [9.291, 5.444, 12.058], [5.548, 7.297, 9.857], [4.2, 3.842, 11.969], [4.475, 10.271, 10.516], [5.906, 7.376, 8.285], [1.923, 2.849, 19.387], [8.705, 2.922, 19.334], [3.961, 5.72, 16.187], [8.834, 7.03, 23.163], [5.328, 8.306, 19.523], [1.831, 8.285, 21.578], [5.313, 9.752, 18.114], [1.834, 0.31, 21.773], [3.583, 9.697, 22.062], [5.333, 8.285, 21.58], [9.106, 5.309, 16.436], [0.086, 5.881, 23.586], [3.583, 3.074, 23.533], [8.834, 5.558, 21.777], [0.084, 8.32, 23.535], [5.332, 3.034, 21.577], [7.079, 3.073, 23.533], [7.083, 8.323, 23.538], [3.585, 0.634, 23.587], [9.379, 6.233, 18.185], [6.89, 1.783, 19.259], [1.441, 1.124, 18.508], [3.584, 4.446, 22.062], [0.084, 9.695, 22.065], [10.481, 3.858, 15.49], [0.18, 9.57, 16.004], [0.084, 3.072, 23.531], [7.082, 0.633, 23.592], [1.834, 3.035, 21.577], [9.197, 1.109, 18.505], [0.118, 4.022, 19.762], [3.584, 5.883, 23.589], [3.532, 9.428, 19.98], [8.833, 8.285, 21.58], [5.335, 0.309, 21.773], [0.072, 10.182, 17.939], [6.927, 6.968, 19.412], [5.332, 5.56, 21.774], [3.767, 7.049, 19.155], [7.083, 9.696, 22.067], [5.347, 4.469, 14.224], [1.835, 7.03, 23.16], [5.315, 3.073, 19.171], [1.908, 9.122, 17.979], [7.323, 0.079, 18.21], [8.832, 0.309, 21.778], [2.037, 3.687, 17.526], [5.334, 1.781, 23.16], [7.13, 9.431, 19.963], [8.833, 1.781, 23.162], [5.333, 7.031, 23.163], [7.082, 5.884, 23.587], [3.356, 0.363, 16.187], [3.362, 0.085, 18.175], [3.749, 1.724, 19.33], [0.084, 0.633, 23.587], [1.835, 1.782, 23.16], [0.072, 6.829, 20.187], [0.084, 9.315, 19.827], [1.807, 7.87, 19.547], [7.082, 4.446, 22.062], [9.097, 1.118, 14.79], [0.084, 4.446, 22.061], [3.474, 4.21, 19.803], [7.126, 4.276, 19.914], [7.339, 3.156, 15.372], [8.859, 7.8, 19.512], [1.836, 5.56, 21.77], [3.312, 5.399, 18.023], [3.58, 8.324, 23.532], [8.833, 3.035, 21.578], [5.788, 4.474, 16.108], [0.135, 5.7, 19.079], [9.281, 2.776, 12.683], [7.098, 3.992, 12.14], [6.985, 1.486, 14.801], [7.054, 0.318, 16.257], [8.763, 9.09, 17.951], [5.175, 2.865, 17.23], [3.111, 3.121, 14.228], [0.612, 8.195, 14.863], [3.236, 1.242, 14.552], [5.109, 1.53, 14.627], [6.624, 5.521, 19.109], [5.427, 5.071, 18.285], [10.03, 6.769, 15.273], [8.745, 3.74, 17.644], [7.269, 5.768, 16.202], [1.072, 1.725, 12.868], [1.267, 3.19, 16.239], [1.513, 6.18, 18.364], [3.099, 5.68, 13.644], [10.3, 2.315, 14.253], [3.166, 6.376, 14.969]]}, "structure_after_r2SCAN": {"cell_angstrom": [10.5, 10.5, 29.0], "elements": "Si O O O O O O O O O Si Si O Si O O O O O Si O O Si Si Si O O Si O O O O O Si Si Si Si O O O Si O Si O O Si O Si O O O O O O O Si Si O O Si O Si Si O O Si O O O O O Si Hf Hf O Hf Hf O O O Hf O Hf O O O O O O O O O O O Hf Hf O O O O O O O O O O O Hf O O O Hf O Hf Hf O Hf O O Hf O Hf Hf O O Hf O O Hf O O Hf Hf O Hf O O O Hf O Hf O O Hf Be O O Nb O O O O Nb Nb O Be O O O O O Be O O Nb Be", "tags": "0100100000001111101000011001101000111101010101101010101100100110000111101112121222122222222111221122211212211212121112121222111221112121111212211111111111111111111111", "positions_angstrom": [[1.001, 0.464, 6.406], [0.562, 9.113, 10.269], [0.733, 9.462, 5.78], [10.414, 1.648, 6.065], [2.803, 8.445, 11.389], [9.079, 9.995, 8.744], [3.467, 5.588, 7.619], [7.79, 6.24, 5.418], [2.524, 7.428, 5.793], [0.857, 7.606, 7.731], [3.625, 1.691, 6.87], [9.263, 5.832, 6.001], [1.414, 1.437, 15.27], [4.033, 9.393, 11.775], [7.175, 1.225, 12.672], [7.08, 6.568, 11.815], [10.449, 6.194, 9.899], [1.061, 4.887, 7.968], [0.612, 8.921, 12.935], [0.24, 6.236, 8.361], [2.949, 3.075, 7.357], [9.174, 3.035, 8.098], [0.988, 7.881, 6.129], [7.826, 5.192, 11.454], [3.624, 2.965, 10.592], [4.939, 6.402, 5.47], [7.831, 2.153, 6.04], [0.947, 2.226, 11.168], [1.069, 6.682, 11.933], [4.55, 7.909, 7.55], [4.938, 2.206, 10.029], [6.599, 3.22, 8.098], [0.977, 0.293, 8.012], [2.572, 4.368, 8.231], [7.87, 2.455, 11.896], [0.066, 10.391, 9.336], [0.224, 5.44, 11.3], [7.417, 8.966, 10.59], [10.41, 6.859, 5.409], [5.326, 8.496, 12.203], [3.802, 6.824, 6.585], [7.929, 2.281, 10.283], [9.294, 2.764, 6.474], [7.912, 4.826, 9.851], [5.089, 1.95, 6.202], [6.365, 7.842, 11.14], [3.17, 4.267, 9.73], [7.906, 3.385, 9.075], [2.379, 1.943, 10.438], [3.947, 0.714, 8.103], [3.49, -0.174, 12.998], [9.305, 6.053, 7.625], [-0.011, 1.204, 10.324], [6.349, 5.993, 7.58], [0.744, 3.892, 11.116], [3.761, 4.108, 13.556], [7.565, 9.588, 9.074], [6.233, 4.165, 5.643], [2.429, 7.577, 15.024], [6.339, 5.727, 5.974], [6.504, 0.295, 8.848], [4.998, 0.721, 9.339], [1.209, 8.3, 11.548], [2.498, 0.951, 5.958], [7.126, 8.416, 8.055], [6.422, 2.822, 6.511], [9.533, 4.225, 5.749], [9.315, 5.371, 12.07], [5.578, 7.243, 9.855], [3.795, 3.342, 12.134], [4.497, 10.193, 10.465], [5.906, 7.376, 8.285], [2.04, 2.556, 19.101], [8.807, 2.622, 19.06], [4.068, 5.615, 16.015], [8.939, 6.683, 22.917], [5.445, 7.959, 19.283], [1.935, 7.937, 21.333], [5.413, 9.393, 17.886], [1.938, -0.037, 21.528], [3.688, 9.349, 21.817], [5.437, 7.937, 21.335], [9.243, 5.058, 16.162], [0.191, 5.533, 23.341], [3.688, 2.726, 23.288], [8.938, 5.211, 21.531], [0.188, 7.973, 23.29], [5.436, 2.687, 21.332], [7.184, 2.725, 23.287], [7.187, 7.976, 23.292], [3.689, 0.286, 23.341], [9.507, 5.948, 17.927], [6.983, 1.482, 18.98], [1.564, 0.804, 18.305], [3.688, 4.098, 21.816], [0.188, 9.348, 21.819], [10.679, 3.632, 15.233], [0.231, 9.327, 15.802], [0.188, 2.725, 23.286], [7.187, 0.286, 23.346], [1.938, 2.688, 21.332], [9.29, 0.819, 18.248], [0.226, 3.713, 19.501], [3.688, 5.536, 23.344], [3.641, 9.108, 19.747], [8.937, 7.938, 21.335], [5.44, -0.038, 21.527], [0.173, 9.901, 17.728], [7.057, 6.651, 19.184], [5.437, 5.212, 21.528], [3.85, 6.718, 19.005], [7.187, 9.348, 21.821], [5.263, 4.318, 14.042], [1.939, 6.683, 22.915], [5.43, 2.783, 18.904], [2.003, 8.812, 17.75], [7.411, -0.237, 17.972], [8.937, -0.039, 21.532], [2.218, 3.401, 17.271], [5.438, 1.433, 22.915], [7.221, 9.114, 19.727], [8.938, 1.434, 22.916], [5.437, 6.683, 22.917], [7.186, 5.536, 23.341], [3.535, 0.054, 15.986], [3.477, -0.255, 17.985], [3.88, 1.422, 19.046], [0.188, 0.286, 23.342], [1.939, 1.435, 22.915], [0.178, 6.498, 19.955], [0.178, 8.99, 19.595], [1.901, 7.547, 19.308], [7.186, 4.099, 21.816], [9.089, 0.906, 14.621], [0.189, 4.099, 21.816], [3.599, 3.891, 19.575], [7.227, 3.963, 19.673], [7.407, 3.004, 15.121], [8.976, 7.486, 19.263], [1.94, 5.213, 21.525], [3.422, 5.109, 17.805], [3.684, 7.976, 23.287], [8.937, 2.687, 21.333], [5.892, 4.322, 15.877], [0.245, 5.388, 18.832], [9.357, 2.609, 12.569], [7.148, 3.898, 12.144], [7.027, 1.318, 14.628], [7.013, 0.129, 16.064], [8.861, 8.797, 17.718], [5.293, 2.666, 16.962], [3.014, 3.049, 14.624], [0.709, 8.002, 14.637], [3.297, 1.014, 14.464], [5.112, 1.476, 14.371], [6.771, 5.21, 18.862], [5.549, 4.829, 18.052], [10.182, 6.529, 15.038], [8.826, 3.485, 17.395], [7.412, 5.571, 15.941], [1.212, 1.74, 12.713], [1.722, 3.012, 15.76], [1.617, 5.874, 18.116], [2.917, 5.446, 13.615], [10.38, 2.07, 14.133], [3.216, 6.264, 14.845]]}, "run_times": ["melt and quench of 2 cells with the learned potential PET-MAD, 64 runs (166 atoms): 3,505 to 8,430 s each on 4 vCPUs (AMD EPYC).", "r²SCAN relaxation, 128 runs (166 atoms): 115 to 928 s each on 16 vCPUs (AMD EPYC, Intel Xeon).", "HSE06 single point, 4 runs (166 atoms): 408 to 660 s each on 16 vCPUs (AMD EPYC, Intel Xeon)."]}